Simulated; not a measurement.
{"formula": "GaAl2Te3", "space_group": "C2/m", "property": "lattice thermal conductivity", "of": {"temperature_K": 300}, "method": {"name": "the phonons' Boltzmann equation with three-phonon, four-phonon and isotope scattering, and wave-like tunnelling between branches, on forces from r²SCAN+rVV10", "program": "The DFT code, phono3py 4.13 and FourPhonon 1.3, with our own scripts for the force constants", "known_error": "In our test of r²SCAN+rVV10 near 300 K on 14 crystals of layers or chains, and none of molecules, it was typically a factor of 1.4 from the measured value, and mostly too high."}, "notes": ["Ga and Al are ordered here on sites with like surroundings, over which a real sample may mix them at random. The conductivity is the ordered model's. Scattering by disorder is left out, so the disordered alloy's may be several times lower, above all where it mixes unlike masses.", "The conductivity is a mean over directions, for the perfect lattice as it is at 0 K, whether or not that survives to this temperature.", "The force constants were fitted to the forces in 118 randomly displaced supercells, with Born charges found by perturbation theory with r²SCAN.", "Across weak bonds the value is the least sure: in three layered crystals, other random supercells moved it by 11 to 24%, and the ratio of the best direction to the worst by up to 37%.", "The strongest bonds set the cubic forces' share, which says little of a loosely held atom.", "The carriers' medians are weighted by the heat that each mode carries, and that of the free path needn't be the product of the other two. These medians follow whichever modes still carry the heat, so more scattering can raise them.", "The carriers' speed along a direction is only its part that way, and the figures that name no direction are of the mean.", "Branches are counted from the lowest at each wavevector.", "The phonons' mesh has 714 wavevectors, and a listed mode's share of the heat is that of all its equivalent wavevectors together. The modes nearest Γ also stand for the longer waves that the mesh misses, so their shares, and those of the lowest frequencies, depend on the mesh.", "Tunnelling between branches is in the conductivity, and is left out of the shares of the heat and of the medians.", "The grains' walls are taken to scatter every phonon. The values by axis within one grain include tunnelling.", "An element's sites are numbered in the order in which the structure lists them.", "Wavevectors q are in the reciprocal axes of the conventional cell.", "The values leave out spin–orbit coupling.", "The remaining notes are on the crystal's structure and ground state.", "The gap in r²SCAN+rVV10 is typically 20 to 30% too narrow, by our tests."], "structure": {"cell": {"a": 17.849, "b": 4.083, "c": 10.626, "beta": 105.17}, "sites": [["Ga", "4i", 0.2403, 0, 0.3103], ["Al", "4i", 0.1356, 0, 0.4232], ["Al", "4i", 0.4342, 0, 0.9159], ["Te", "4i", 0.1576, 0, 0.0587], ["Te", "4i", 0.1606, 0, 0.6785], ["Te", "4i", 0.4577, 0, 0.6734]], "relaxed_in": "r²SCAN+rVV10", "starting_structure": "a calculated one from the Open Quantum Materials Database"}, "values": {"conductivity_W_per_m_K": 5.7, "conductivity_by_axis_W_per_m_K": {"a": 1.9, "b": 12, "c": 2.6}, "principal_conductivities_W_per_m_K": [1.1, 4.3, 12], "isotopically_pure_conductivity_W_per_m_K": 5.9, "conductivity_in_100_nm_grains_W_per_m_K": 3.2, "conductivity_by_axis_within_one_100_nm_grain_W_per_m_K": {"a": 1.0, "b": 6.8, "c": 1.4}, "frequency_below_which_heat_is_carried_in_100_nm_grains_cm-1": {"50%": 47, "90%": 90}, "percent_of_heat_by_the_lowest_three_branches_in_100_nm_grains": 46, "lattice_thermal_diffusivity_mm2_per_s": 4.6, "isochoric_heat_capacity_MJ_per_m3_K": 1.24, "heat_carriers": {"median_free_path_nm": 58, "median_speed_km_per_s": 1.6, "median_lifetime_ps": 34, "percent_of_heat_capacity_that_carries_half_the_heat": 2.4}, "heat_carriers_along_the_best_direction": {"median_speed_km_per_s": 1.5, "median_lifetime_ps": 28, "percent_of_heat_capacity_that_carries_half_the_heat": 2.4}, "heat_carriers_along_the_worst_direction": {"median_speed_km_per_s": 0.67, "median_lifetime_ps": 41, "percent_of_heat_capacity_that_carries_half_the_heat": 0.57}, "frequency_below_which_heat_is_carried_cm-1": {"50%": 38, "90%": 80}, "percent_of_heat_by_frequency_cm-1": {"0 to 10": 4, "10 to 20": 15, "20 to 30": 19, "30 to 40": 16, "40 to 50": 14, "50 to 60": 8, "60 to 70": 6, "70 to 80": 7, "80 to 90": 4, "90 to 100": 2, "over 100": 4}, "percent_of_heat_by_branch": {"1": 15, "2": 24, "3": 22, "4": 7, "5": 5, "6": 3, "7 to 36": 24}, "modes_that_carry_the_most_heat": [{"branch": 3, "at": "q = (0, 1/17, 1/7)", "equivalent_wavevectors": 4, "frequency_cm-1": 23, "speed_km_per_s": 3.6, "lifetime_ps": 150, "percent_of_heat": 3.5}, {"branch": 3, "at": "q = (0, 1/17, 0)", "equivalent_wavevectors": 2, "frequency_cm-1": 20, "speed_km_per_s": 4.0, "lifetime_ps": 160, "percent_of_heat": 2.7}, {"branch": 2, "at": "q = (0, 0, 1/7)", "equivalent_wavevectors": 2, "frequency_cm-1": 7, "speed_km_per_s": 1.9, "lifetime_ps": 720, "percent_of_heat": 2.5}, {"branch": 2, "at": "q = (1/3, 1/17, 0)", "equivalent_wavevectors": 4, "frequency_cm-1": 15, "speed_km_per_s": 2.0, "lifetime_ps": 200, "percent_of_heat": 1.7}, {"branch": 3, "at": "q = (0, 0, 1/7)", "equivalent_wavevectors": 2, "frequency_cm-1": 16, "speed_km_per_s": 3.4, "lifetime_ps": 130, "percent_of_heat": 1.4}, {"branch": 3, "at": "q = (1/3, 1/17, 0)", "equivalent_wavevectors": 4, "frequency_cm-1": 27, "speed_km_per_s": 3.4, "lifetime_ps": 58, "percent_of_heat": 1.4}, {"branch": 3, "at": "q = (1/3, 1/17, −1/7)", "equivalent_wavevectors": 4, "frequency_cm-1": 23, "speed_km_per_s": 3.5, "lifetime_ps": 52, "percent_of_heat": 1.3}, {"branch": 3, "at": "q = (1/3, 0, 0)", "equivalent_wavevectors": 2, "frequency_cm-1": 18, "speed_km_per_s": 2.8, "lifetime_ps": 110, "percent_of_heat": 1.2}], "heat_capacity_weighted_anharmonic_linewidth_percent_of_frequency": 0.79, "cubic_forces_at_classical_thermal_displacements_percent_of_harmonic": 18, "four_phonon_percent_of_heat_carrying_phonons_scattering": 9, "tunnelling_percent_of_conductivity": 1}, "ground_state": {"method": "r²SCAN+rVV10", "program": "dft", "energy_above_hull_meV_per_atom": 0, "magnetic_order": "none"}, "notes_on_the_results": {"notes": ["The direction of the lowest principal value lies 31° from a.", "The conductivity would be 11% higher without four-phonon scattering, and 12% lower in the relaxation-time approximation.", "Our own correction for the longest sound waves, which phono3py's mesh samples poorly, gives 8% of the conductivity.", "By the fitted force constants, the lowest optical mode at Γ is 43 cm⁻¹, moving the atoms mostly along a, with 76% of its kinetic energy on Te (35% on Te3 and 27% on Te2) and 16% on Ga; and the lowest mode of the waves that double the cell, at q = (0, 0, 1/2), is 13 cm⁻¹, with 83% of its kinetic energy on Te (43% on Te1 and 24% on Te3) and 11% on Al. Under 40 cm⁻¹ the fit can be off by tens of cm⁻¹, and can hide a weak instability. A mode can be low because its atoms are heavy, so these shares needn't show which atom is held most loosely.", "A separate calculation of its harmonic spectrum, by frozen waves, found no imaginary mode at its own wavevectors."]}, "run_times": {"this_property": ["Drawing of randomly displaced supercells: 1 s on 4 vCPUs (Intel Xeon).", "r²SCAN+rVV10 single point, 122 runs: from 7 s (36 atoms, 2×2×2 k-mesh) to 44 s (60 atoms, 18 k-points) on 16 vCPUs (AMD EPYC), summing to 28 min.", "r²SCAN DFPT permittivity and Born charges with their ground state (12 atoms, 60 k-points, 160-point k-mesh for the density and further k-points of its own for the field's response): 18 min on 4 vCPUs (AMD EPYC 7R43).", "phono3py and FourPhonon, phonon Boltzmann transport with three-phonon scattering and randomly sampled four-phonon processes, after a fit of force constants to given forces (12 atoms, 714 three-phonon q-points): 5.3 min on 16 vCPUs (AMD EPYC).", "Together these used 10 vCPU-hours."]}}